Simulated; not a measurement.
{"formula": "LiGaF4", "space_group": "Cmmm", "property": "electric field gradients and quadrupole couplings", "method": {"name": "r²SCAN", "program": "dft", "known_error": "In our tests on 74 crystals, 83 quadrupole couplings of various elements lay typically 10% from the measured ones, and within 25% four times in five, though small ones can be far off."}, "notes": ["The gradients are for atoms at rest. Vzz is the tensor's principal value of largest size. A coupling is the size of eQVzz/h, for the isotope's tabulated quadrupole moment Q (Stone, IAEA, INDC(NDS)-0833, 2021). A site's number counts its element's sites in the structure's order.", "The remaining notes are on the crystal's structure and ground state.", "The gap of a halide in r²SCAN is typically 25 to 35% too narrow, by our tests."], "values": {"sites": {"Li": {"Vzz_1e21_V_per_m2": 0.077, "asymmetry": 0.06, "isotope": "7Li", "quadrupole_coupling_size_MHz": 0.075, "highest_NQR_line_MHz": 0.037}, "Ga": {"Vzz_1e21_V_per_m2": -8.41, "asymmetry": 0.62, "Vzz_axis": "along a (towards a neighbouring F)", "isotope": "69Ga", "quadrupole_coupling_size_MHz": 34.8, "highest_NQR_line_MHz": 18.5}, "F1": {"Vzz_1e21_V_per_m2": 10.9, "asymmetry": 0.22}, "F2": {"Vzz_1e21_V_per_m2": -9.88, "asymmetry": 0.58}}}, "structure": {"cell": {"a": 6.279, "b": 6.667, "c": 2.981}, "sites": [["Li", "2a", 0, 0, 0], ["Ga", "2c", 0.5, 0, 0.5], ["F", "4h", 0.2085, 0, 0.5], ["F", "4i", 0, 0.3125, 0]], "relaxed_in": "r²SCAN", "starting_structure": "a calculated one, made by putting other elements into a structure from the Materials Project or the Crystallography Open Database and relaxing it with the learned potential PET-OMat"}, "ground_state": {"method": "r²SCAN", "program": "dft", "energy_above_hull_meV_per_atom": 8, "magnetic_order": "none"}, "notes_on_the_results": {"notes": ["By Löwdin's projections, Ga's p orbital along the axis of Vzz holds 0.37 electrons, and the two across it 0.35 each on average. These counts move charge from anions to cations, so they compare only between sites with like neighbours, and to about 0.03 electron. In our tests an imbalance of under 0.2 electron followed the gradient poorly.", "The remaining notes are on the crystal's structure and ground state.", "The crystal lies 8 meV per atom above another structure of this formula, one built by analogy with a form of LiCuF₄, in space group P2_1/c."]}, "run_times": {"this_property": ["r²SCAN single point with electric field gradients (6 atoms, 576 k-points): 9 s on 4 vCPUs (Intel Xeon).", "r²SCAN single point (6 atoms, 576 k-points): 11 s on 4 vCPUs (Intel Xeon).", "Together these used 80 vCPU-seconds."]}}